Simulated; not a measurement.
{"formula": "Cs2HgCl4", "space_group": "Pnma", "property": "relaxed structure and ground state", "method": {"name": "RPBE", "program": "dft", "in_general": "The crystal is relaxed with density functional theory in a plane-wave PAW code, using RPBE, a GGA functional, with spin. DFT starts from a learned potential's guess (PET-MAD or PET-OMat) where that lies near the starting structure, and from the starting structure too where the guess goes far. A few collinear magnetic orders are tried wherever a moment survives, and the relaxation keeps the starting symmetry unless such an order lowers it. All this is at 0 K, for perfectly ordered crystals, without zero-point energy, spin–orbit coupling, a Hubbard U or long-range dispersion forces."}, "values": {"volume_Å3_per_atom": 44.87, "density_g_per_cm3": 3.22, "formation_energy_eV_per_atom": -1.409, "band_gap_eV": 3.13, "least_direct_gap_eV": 3.13, "magnetic_order": "none"}, "structure": {"cell": {"a": 10.36, "b": 8.231, "c": 14.734}, "sites": [["Cs", "4c", 0.0149, 0.25, 0.1839], ["Cs", "4c", 0.3773, 0.25, 0.9357], ["Hg", "4c", 0.2852, 0.25, 0.5751], ["Cl", "4c", 0.0272, 0.25, 0.9229], ["Cl", "4c", 0.1882, 0.25, 0.4112], ["Cl", "8d", 0.1787, 0.502, 0.6457]], "relaxed_in": "RPBE", "starting_structure": "a calculated one from the Materials Project", "before_relaxation": {"space_group": "Pnma", "cell": {"a": 9.948, "b": 7.573, "c": 13.672}, "sites": [["Cs", "4c", 0.0157, 0.25, 0.1773], ["Cs", "4c", 0.3851, 0.25, 0.9252], ["Hg", "4c", 0.2881, 0.25, 0.5756], ["Cl", "4c", 0.0354, 0.25, 0.9144], ["Cl", "4c", 0.1788, 0.25, 0.4069], ["Cl", "8d", 0.1754, 0.5139, 0.6519]]}}, "notes_on_the_results": {"notes": ["Relaxed Cs₂HgCl₄: space group Pnma, 28 atoms in the primitive cell, 44.87 Å³ per atom, 3.22 g/cm³", "Neighbours: Cs1 has 7 Cl at 3.66 to 3.85 Å [2 more Cl at 4.43 Å]. Cs2 has 8 Cl at 3.63 to 4.19 Å. Hg has 4 Cl (1 at 2.51, 2 at 2.57 and 1 at 2.61 Å) [HgCl₄ tetrahedron, angles 102 to 115°]. Cl1 has 1 Hg at 2.51 Å and 2 Cs at 3.63 and 3.85 Å. Cl2 has 1 Hg at 2.61 Å and 5 Cs at 3.66 to 4.19 Å. Cl3 has 1 Hg at 2.57 Å and 4 Cs at 3.75 to 3.94 Å.", "Formation energy: −1.409 eV per atom, from bcc Cs (space group Im-3m), fcc Hg (space group Fm-3m, not its usual form) and Cl₂ molecules.", "Magnetism: no moments survive from a start with parallel spins.", "Band gap (RPBE): 3.13 eV, direct, at Γ."]}, "run_times": {"this_calculation": ["The learned potential PET-MAD, first guess at the structure, which DFT may not use (28 atoms): 12 s on 4 vCPUs (AMD EPYC).", "RPBE single point (28 atoms, 12 k-points, spin-polarised): 53 s on 4 vCPUs (Intel Xeon).", "RPBE relaxation, 3 runs (28 atoms): from 11 s (8 k-points, 2 steps) to 27 s (12 k-points, 8 steps) on 16 vCPUs (AMD EPYC), summing to 56 s.", "RPBE single point with band energies (28 atoms, 8 k-points, bands at 28 k-points): 23 s on 16 vCPUs (Intel Xeon).", "RPBE single point with band energies (28 atoms, 8 k-points, bands at 4 k-points): 30 s on 4 vCPUs (Intel Xeon).", "Together these used 27 vCPU-minutes."]}}